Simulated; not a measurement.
{"formula": "Sc3CSe", "space_group": "P2_1/m", "property": "orbital make-up of the electronic states", "method": {"name": "r²SCAN, with Löwdin's projections of the states", "program": "our DFT code", "known_error": "In our tests on 61 crystals, our DFT code and VASP agreed within 0.05 eV on a centre and 1 point on a share nine times in ten, but another choice of orbitals often changes a share by 10 to 60% of itself, and typically moves a centre by 0.1 eV, or by 0.3 for an early metal's d and 0.7 for a metal's p."}, "notes": ["Our DFT code projects the states on free atoms' orbitals, made orthogonal by Löwdin's method, and our own script averages over energy, so counts and shares are approximate.", "A shell's centre is the mean energy of the middle 80% of its filled states, over all its element's atoms, and its marks are the means around their 10% and 90% points. Its count includes its share of the bonds, so a formally empty shell has one too.", "Energies are from the Fermi level, and states are counted down to −17 eV. A shell may have gaps between its marks, so its centre is a mean and needn't be a level. Weight in a distant band can pull a mark far out, and the centre too.", "Densities of states are of both spins, and are converged to about 5%, except beside narrow peaks and in dips. Those at the Fermi level are averaged over about 0.1 eV, so beside a steep edge they take in its tail.", "The rest of the states lies in shells that aren't named, such as most elements' outer s, or in no orbital, as between the atoms. Most metals' empty p shells aren't projected on, so their neighbours' counts and shares take in part of that weight.", "The d shell of Sc is wide enough to take in part of the neighbours' states, so its weight in the filled states and at the Fermi level can be too high.", "These states are calculated without spin–orbit coupling, which would split Se 4p.", "The remaining notes are on the crystal's structure and ground state.", "r²SCAN can give a metal moments that are too large, or that the real one lacks, and can choose the wrong order."], "caution": "The crystal's structure or ground state is in some doubt; see the notes after the results.", "values": {"filled_shells": {"Sc 3d": {"electrons_per_atom": 1.8, "centre_eV": -2.26, "lower_mark_eV": -7.2, "upper_mark_eV": -0.3}, "C 2p": {"electrons_per_atom": 3.5, "centre_eV": -2.59, "lower_mark_eV": -3.7, "upper_mark_eV": -1.9}, "Se 4p": {"electrons_per_atom": 4.8, "centre_eV": -4.74, "lower_mark_eV": -6.0, "upper_mark_eV": -2.8}}, "states_at_the_fermi_level_per_eV_per_atom": 0.45, "mean_states_per_eV_per_atom_in_ranges_from_the_fermi_level": {"−1.5 to 0 eV": 0.4, "−0.3 to 0 eV": 0.5, "0 to 0.3 eV": 0.51, "0 to 1.5 eV": 0.65}, "shares_at_the_fermi_level_percent": {"Sc 3d": 81, "C 2p": 3, "Se 4p": 2, "the rest": 14}, "states_at_the_fermi_level_per_eV_per_atom_of_its_element": {"Sc 3d": 0.61, "C 2p": 0.074, "Se 4p": 0.043}}, "structure": {"cell": {"a": 6.474, "b": 3.446, "c": 8.589, "beta": 107.33}, "sites": [["Sc", "2e", 0.0666, 0.25, 0.3732], ["Sc", "2e", 0.2323, 0.25, 0.9253], ["Sc", "2e", 0.5823, 0.25, 0.3194], ["C", "2e", 0.1856, 0.25, 0.6488], ["Se", "2e", 0.7746, 0.25, 0.8222]], "relaxed_in": "r²SCAN", "starting_structure": "a calculated one from the Alexandria database"}, "ground_state": {"method": "r²SCAN", "program": "our DFT code", "energy_above_hull_meV_per_atom": 74, "magnetic_order": "antiferromagnetic"}, "notes_on_the_results": {"notes": ["Within 1.5 eV of the Fermi level the density of states, per eV and atom and averaged over about 0.1 eV, is highest (0.87) at the upper end of that range. Within 1.5 eV of the Fermi level it is lowest (0.023) at the lower end of that range.", "The remaining notes are on the crystal's structure and ground state.", "Another structure of this formula, one built by analogy with a form of Ti₃CSe, in space group Cmcm, lies 59 meV per atom below the crystal."]}, "run_times": {"this_property": ["Our DFT code, r²SCAN single point with density of states, with its SCF unconverged (20 atoms, 180 k-points, 760-point k-mesh for the density of states, spin-polarised): 8.2 min on 16 vCPUs (Intel Xeon).", "Our DFT code, r²SCAN single point with density of states (20 atoms, 180 k-points, 760-point k-mesh for the density of states, spin-polarised): 6.9 min on 32 vCPUs (Intel Xeon).", "Together these used 5.9 vCPU-hours."]}}